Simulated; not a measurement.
{"formula": "Sc4CoRh2Pd", "space_group": "R-3m", "property": "magnetic moments under pressure", "method": {"name": "r²SCAN, from cells of slightly less and more volume with the shape and atoms relaxed, at 0 K", "program": "dft", "known_error": "In our tests of r²SCAN on three strongly magnetic metals, the net moment's fall with pressure was within 12% of the measured one in two of them, but three times too small in YFe₂, and in 29 crystals whose d ln m/d ln V was 1 or more, another meta-GGA found no magnetic order in half, and typically differed by a factor of two in the rest."}, "notes": ["The remaining notes are on the crystal's structure and ground state.", "r²SCAN puts the magnetic metals Cr, Fe and Co too low in energy beside many of their compounds, so one that has been made can seem unstable, most of all where that element is among its competing phases.", "A non-collinear magnetic order, of which none was calculated, may be lower.", "r²SCAN can give a metal moments that are too large, or that the real one lacks, and can choose the wrong order."], "values": {"log_moment_slope_with_log_volume": 1.72, "hydrostatic_bulk_modulus_GPa": 127}, "structure": {"cell": {"a": 4.558, "c": 22.306}, "sites": [["Sc", "6c", 0, 0, 0.1227], ["Sc", "6c", 0, 0, 0.3728], ["Co", "3a", 0, 0, 0], ["Rh", "6c", 0, 0, 0.2499], ["Pd", "3b", 0, 0, 0.5]], "relaxed_in": "r²SCAN", "starting_structure": "a calculated one from the Alexandria database"}, "ground_state": {"method": "r²SCAN", "program": "dft", "energy_above_hull_meV_per_atom": 30, "magnetic_order": "ferromagnetic"}, "notes_on_the_results": {"notes": ["With 2% less and more volume (steps of 0.02 in ln V), and the shape and atoms relaxed, in the same magnetic order, the pressure changes by +2.65 and −2.44 GPa, which is a bulk modulus of 127 GPa. Each 1% of volume changes a by 0.33% and c by 0.34%.", "The integral of the spin density's size, which is 0.37 μB per atom, changes by −3.50% when squeezed and by +3.39% when stretched, so d ln m/d ln V is 1.72. The net moment changes by −0.016 and +0.017 μB per formula unit."]}, "run_times": {"this_property": ["r²SCAN relaxation in a fixed cell, 5 runs (8 atoms, 864 k-points, spin-polarised): from 25 s (1 step) to 35 s (3 steps) on 16 vCPUs (Intel Xeon), summing to 2.5 min."]}}